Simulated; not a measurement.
{"formula": "Tl2MoO4", "space_group": "C2", "property": "refractive index and optical absorption", "method": {"name": "r²SCAN by independent particles, moved to HSE06's gap, without excitons, local fields, phonons or spin–orbit coupling", "program": "dft", "known_error": "In our tests on 54 crystals with direct gaps over 1.2 eV, it missed the refractive index measured below the gap by 3% on average, while Abbe numbers were about a quarter too high, and absorption near the edge was often only half the measured."}, "notes": ["The onsets share the error of HSE06's gap. In our tests on 35 oxides of early transition metals to which it gave over 4 eV, HSE06's gap was always wider than the measured one, mostly an edge of absorption, by 1.0 eV on average.", "The remaining notes are on the crystal's structure and ground state.", "In a wide-gap oxide of Ti, V, Nb, Ta, Mo or W, the gap in r²SCAN is typically 0 to 15% below the measured edge of absorption, by our tests.", "With spin–orbit coupling a gap in r²SCAN is usually too narrow, so it needn't be nearer the real one than the gap without."], "caution": "Some of these results are doubtful; see the notes after them.", "structure": {"cell": {"a": 10.454, "b": 6.498, "c": 8.046, "beta": 91.41}, "sites": [["Tl", "2a", 0, 0, 0], ["Tl", "2b", 0, 0.0422, 0.5], ["Tl", "4c", 0.164, 0.4974, 0.8183], ["Mo", "4c", 0.1609, 0.5194, 0.3075], ["O", "4c", 0.0506, 0.726, 0.3024], ["O", "4c", 0.0841, 0.3152, 0.1973], ["O", "4c", 0.1981, 0.437, 0.5125], ["O", "4c", 0.1973, 0.0928, 0.7943]], "relaxed_in": "r²SCAN", "starting_structure": "a measured one from the Crystallography Open Database"}, "values": {"refractive_index_at_long_wavelengths": 2.14, "electronic_permittivity": 4.57, "refractive_index_at_589_nm": 2.22, "refractive_index_at_589_nm_by_polarisation": {"at 17° from c": 2.19, "along b": 2.19, "at 19° from a": 2.26}, "birefringence_at_long_wavelengths": 0.052, "birefringence_at_589_nm": 0.069, "abbe_number": 20, "onset_of_direct_absorption_at_1_per_μm_eV": 4.3, "onset_above_band_gap_eV": 0.17, "onset_of_direct_absorption_at_10_per_μm_eV": 4.35, "direct_absorption_at_589_nm_per_μm": 0, "efficiency_of_an_ideal_solar_cell_0.5_μm_thick_by_direct_absorption_percent": 0.0}, "ground_state": {"method": "r²SCAN", "program": "dft", "energy_above_hull_meV_per_atom": 0, "magnetic_order": "none"}, "notes_on_the_results": {"notes": ["Every transition is moved up by 0.67 eV, which makes the least direct gap 4.30 eV, as in HSE06. The band gap in HSE06 is 4.13 eV, and without phonons nothing is absorbed between the two.", "The transition across r²SCAN's least direct gap, at Γ, is allowed: its Kane energy 2|p|²/m is 1.38 eV, as a mean over polarisations.", "The polarisations' onsets lie close together: their spread, from where one reaches 1 per μm to where all do, is 0.05 eV.", "Up to 11 eV, the mean ε₂, smoothed, has peaks of 7.2 at 6.0 eV and 6.7 at 8.3 eV.", "Spin–orbit coupling, which is left out, narrows the least direct gap by 0.15 eV, and may move the onsets by as much."]}, "run_times": {"this_property": ["HSE06 single point with band energies (14 atoms, 18 k-points, bands at 6 k-points): 29 s on 16 vCPUs (AMD EPYC).", "r²SCAN single point with independent-particle optics, 2 runs (14 atoms, 60 k-points): 31 s (1 k-point for the optics, 39 empty bands) and 5.4 min (64 empty bands) on 4 vCPUs (AMD EPYC).", "Together these used 31 vCPU-minutes."]}}